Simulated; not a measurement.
{"formula": "SrHfTe3", "space_group": "C2/m", "property": "phonon spectrum", "method": {"name": "harmonic phonons by finite displacements in r²SCAN+rVV10", "program": "The DFT code for the forces and phonopy 4.13 for the interpolation, with our own scripts for the force constants and sums", "known_error": "In our tests of r²SCAN on insulators without moments, the highest optical frequency at Γ, without any longitudinal shift, was typically 1.3% from the measured one (91 crystals) and the entropy at 298 K 1.2% (62), with nine in ten within about 6 and 4%, but one soft polar mode was 30% too low."}, "notes": ["The force constants are from frozen waves at 6 distinct wavevectors, on a superlattice that is at least 14 Å across.", "The LO–TO splitting is from Born charges and ε∞ found by perturbation theory with r²SCAN.", "The optical frequencies at Γ are without the shift of the longitudinal modes.", "The sums over the modes are given whether or not the crystal survives to each temperature, and leave out anharmonicity and thermal expansion.", "An instability between the calculated wavevectors could be missed, as could a weak one to a uniform strain.", "The Debye temperature is that of a Debye spectrum with the same mean frequency, and can lie far from the usual one, which rests on the sound waves.", "The dispersion's lines are in the reciprocal axes of the conventional cell, and run from Γ up to the wave that doubles the primitive cell. A point with * is interpolated, which is least sure for the lowest branches, and can make a real mode imaginary. At ζ = 0 the longitudinal modes have their shift for that direction.", "Wavevectors q are in the reciprocal axes of the conventional cell. After ≡ comes the shortest equivalent one.", "The values leave out spin–orbit coupling.", "The remaining notes are on the crystal's structure and ground state.", "Without spin–orbit coupling, a narrow gap in r²SCAN+rVV10 of a compound of Sb, Te, Hg or Tl can be too wide as well as too narrow.", "With spin–orbit coupling a gap in r²SCAN+rVV10 is usually too narrow, so it needn't be nearer the real one than the gap without."], "caution": "The crystal's structure or ground state is in some doubt; see the notes after the results.", "structure": {"cell": {"a": 7.534, "b": 12.743, "c": 8.12, "beta": 111.05}, "sites": [["Sr", "2a", 0, 0, 0], ["Sr", "2d", 0, 0.5, 0.5], ["Hf", "4g", 0, 0.3341, 0], ["Te", "4i", 0.2754, 0, 0.7741], ["Te", "8j", 0.2232, 0.3124, 0.7745]], "relaxed_in": "r²SCAN+rVV10", "starting_structure": "a calculated one from the Alexandria database"}, "values": {"has_imaginary_modes": false, "highest_frequency_cm-1": 181, "optical_frequencies_at_gamma_cm-1": [44, 49, 62, 67, 68, 71, 86, 88, 90, 92, 105, 108, 110, 111, 113, 113, 114, 130, 130, 136, 138, 146, 146, 147, 148, 159, 167], "highest_longitudinal_frequency_at_gamma_cm-1": 181, "frequencies_at_zone_boundary_cm-1": {"q = (1/2, 1/2, 1/2)": [15, 39, 42, 47, 51, 52, 60, 61, 63, 79, 86, 89, 94, 107, 110, 110, 114, 119, 121, 122, 127, 136, 138, 140, 142, 149, 155, 156, 161, 163], "q = (0, 0, 1/2)": [22, 25, 35, 47, 49, 55, 56, 72, 78, 79, 84, 86, 99, 100, 105, 108, 108, 116, 117, 117, 131, 135, 137, 140, 142, 146, 149, 153, 166, 179], "q = (1/2, 1/2, 0)": [29, 41, 41, 50, 53, 54, 60, 68, 69, 79, 84, 87, 91, 100, 108, 109, 111, 114, 125, 130, 131, 135, 139, 140, 142, 144, 153, 157, 157, 167], "q = (1, 0, 1/2) ≡ (0, 1, 1/2)": [29, 42, 42, 44, 49, 59, 61, 65, 68, 78, 84, 87, 92, 99, 107, 113, 115, 120, 122, 130, 131, 133, 134, 138, 146, 146, 153, 153, 155, 163], "q = (1, 0, 0) ≡ (0, 1, 0)": [31, 39, 41, 42, 46, 54, 58, 60, 69, 78, 90, 93, 93, 110, 110, 110, 114, 115, 119, 121, 125, 133, 134, 140, 143, 146, 157, 162, 163, 163]}, "dispersion_cm-1": {"(ζ, 0, 0)": {"ζ = 0": [0, 0, 0, 44, 49, 63, 67, 68, 71, 86, 88, 90, 92, 105, 110, 111, 111, 113, 114, 125, 130, 136, 137, 146, 146, 147, 148, 157, 163, 175], "ζ = 1/2*": [37, 40, 46, 48, 50, 52, 60, 66, 68, 76, 83, 88, 95, 101, 109, 112, 113, 117, 123, 127, 128, 134, 138, 138, 142, 145, 150, 157, 158, 172], "ζ = 1": [31, 39, 41, 42, 46, 54, 58, 60, 69, 78, 90, 93, 93, 110, 110, 110, 114, 115, 119, 121, 125, 133, 134, 140, 143, 146, 157, 162, 163, 163]}, "(0, ζ, 0)": {"ζ = 0": [0, 0, 0, 44, 49, 62, 67, 69, 71, 86, 88, 90, 93, 107, 110, 110, 111, 113, 113, 130, 130, 136, 138, 141, 146, 146, 148, 159, 167, 171], "ζ = 1/2*": [16, 27, 43, 43, 45, 57, 59, 63, 67, 80, 89, 92, 92, 110, 111, 111, 114, 114, 116, 122, 133, 133, 137, 138, 144, 153, 153, 158, 160, 169], "ζ = 1": [31, 39, 41, 42, 46, 54, 58, 60, 69, 78, 90, 93, 93, 110, 110, 110, 114, 115, 119, 121, 125, 133, 134, 140, 143, 146, 157, 162, 163, 163]}, "(0, 0, ζ)": {"ζ = 0": [0, 0, 0, 44, 49, 62, 67, 68, 71, 86, 88, 92, 94, 105, 108, 110, 111, 113, 113, 114, 130, 136, 138, 141, 146, 146, 147, 148, 162, 181], "ζ = 1/4*": [16, 17, 24, 46, 48, 59, 62, 70, 74, 81, 85, 93, 97, 102, 105, 108, 109, 113, 115, 121, 130, 133, 137, 141, 144, 146, 148, 151, 164, 180], "ζ = 1/2": [22, 25, 35, 47, 49, 55, 56, 72, 78, 79, 84, 86, 99, 100, 105, 108, 108, 116, 117, 117, 131, 135, 137, 140, 142, 146, 149, 153, 166, 179]}}, "density_of_states": {"bin_width_cm-1": 10, "percent_of_modes": [0, 1, 3, 4, 8, 6, 8, 3, 6, 6, 6, 10, 8, 10, 8, 8, 4, 1]}, "mean_frequency_cm-1": 102, "mean_frequency_by_element_cm-1": {"Sr": 110, "Hf": 94, "Te": 102}, "debye_temperature_of_the_mean_frequency_K": 195, "widest_gap_cm-1": 0, "zero_point_energy_meV_per_atom": 18.9, "vibrational_free_energy_meV_per_atom": {"50 K": 17, "100 K": 10, "200 K": -20, "298 K": -62, "600 K": -235, "1000 K": -525}, "vibrational_entropy_J_per_K_mol_atoms": {"50 K": 8.6, "100 K": 20.5, "200 K": 36.1, "298 K": 45.7, "600 K": 62.9, "1000 K": 75.6}, "isochoric_heat_capacity_J_per_K_mol_atoms": {"50 K": 13.1, "100 K": 20.6, "200 K": 23.7, "298 K": 24.4, "600 K": 24.8, "1000 K": 24.9}, "isochoric_specific_heat_at_298_K_J_per_g_K": 0.188, "mean_on_site_force_constant_N_per_m": {"Sr": 72, "Hf": 116, "Te": 89}, "rms_displacement_along_one_axis_at_298_K_Å": {"Sr": 0.129, "Hf": 0.115, "Te": 0.115}, "rms_displacement_along_one_axis_at_0_K_Å": {"Sr": 0.047, "Hf": 0.038, "Te": 0.041}, "rms_displacement_by_axis_at_298_K_Å": {"Sr": {"a": 0.13, "b": 0.12, "c": 0.137}, "Hf": {"a": 0.11, "b": 0.102, "c": 0.129}, "Te": {"a": 0.115, "b": 0.109, "c": 0.12}}}, "ground_state": {"method": "r²SCAN+rVV10", "program": "dft", "energy_above_hull_meV_per_atom": 97, "magnetic_order": "none"}, "notes_on_the_results": {"notes": ["The zone's boundary is listed only where a wave doubles the cell. The softest mode there has 53% of its kinetic energy on Te and 40% on Sr. Sr moves furthest.", "The spectrum has no gap wider than 6 cm⁻¹.", "The remaining notes are on the crystal's structure and ground state.", "Another structure of this formula, one built by analogy with a form of SrHfS₃, in space group Pnma, lies 22 meV per atom below the crystal."]}, "run_times": {"this_property": ["r²SCAN+rVV10 single point (10 atoms, 64 k-points): 47 s on 4 vCPUs (Intel Xeon).", "r²SCAN+rVV10 single point, 84 runs: from 7 s (10 atoms, 64 k-points) to 74 s (20 atoms, 32 k-points) on 16 vCPUs, summing to 45 min.", "r²SCAN DFPT permittivity and Born charges with their ground state (10 atoms, 63 k-points, 216-point k-mesh for the density and further k-points of its own for the field's response): 6.2 min on 16 vCPUs (Intel Xeon).", "phonopy, phonon spectrum and thermal properties from given force constants (10 atoms): 2 s on 4 vCPUs (Intel Xeon).", "phonopy, phonon density of states from given force constants (10 atoms): 2 s on 4 vCPUs (Intel Xeon).", "phonopy, phonon dispersion from given force constants (10 atoms): 3 s on 4 vCPUs (Intel Xeon).", "Together these used 14 vCPU-hours."]}}